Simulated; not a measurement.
{"formula": "SrAg12", "space_group": "I4/mmm", "property": "electric field gradients and quadrupole couplings", "method": {"name": "r²SCAN", "program": "dft", "known_error": "In our tests on 74 crystals, 83 quadrupole couplings of various elements lay typically 10% from the measured ones, and within 25% four times in five, though small ones can be far off."}, "caution": "Some of these results are doubtful; see the notes after them.", "values": {"sites": null}, "structure": {"cell": {"a": 9.566, "c": 5.506}, "sites": [["Sr", "2a", 0, 0, 0], ["Ag", "8f", 0.25, 0.25, 0.25], ["Ag", "8i", 0.3539, 0, 0], ["Ag", "8j", 0.2781, 0.5, 0]], "relaxed_in": "r²SCAN", "starting_structure": "a calculated one from the Alexandria database"}, "ground_state": {"method": "r²SCAN", "program": "dft", "energy_above_hull_meV_per_atom": 20, "magnetic_order": "none"}, "notes_on_the_results": {"notes": ["The gradients are for atoms at rest. Vzz is the tensor's principal value of largest size, in 10²¹ V/m², and η its asymmetry. C_Q is the size of eQVzz/h, for ⁸⁷Sr, which has spin 9/2 and Q = +305 mb (Stone, IAEA, INDC(NDS)-0833, 2021). A site's number counts its element's sites in the structure's order. None is given as a value, since a gradient at Sr didn't settle.", "The gradient at Sr didn't settle, since its Vzz of about −0.10 changes by 0.10 on a coarser mesh of k-points.", "Vzz at other sites: Ag1 +6.46 (with η = 0.98, so of unsure sign), Ag2 +4.51, Ag3 −7.40.", "At another element's site that isn't called unsure, a coarser mesh of k-points may change the gradient by up to a quarter, or by 0.04 × 10²¹ V/m² where it is small."]}, "run_times": {"this_property": ["r²SCAN single point with electric field gradients (13 atoms, 768 k-points): 11 s on 16 vCPUs (AMD EPYC).", "r²SCAN single point with electric field gradients (13 atoms, 360 k-points): 27 s on 4 vCPUs (AMD EPYC).", "Together these used 4.7 vCPU-minutes."]}}